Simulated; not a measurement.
{"material": "amorphous Al₀.₇Sm₀.₃O₁.₅ on GaN", "family": "amorphous insulators on GaN and silicon carbide", "design": {"channel": "GaN", "host": "Al", "guest": "Sm", "share": 0.3, "nitrogen": 0}, "what": "one periodic stack of amorphous Al₀.₇Sm₀.₃O₁.₅ and GaN(0001), with two interfaces", "formula": "Al35Ga120Sm15H18N120O84", "method": "Quenched from the melt with the learned potential PET-MAD, and partly relaxed in r²SCAN (our DFT code) with the channel's inner planes held. The barriers use this stack's line-up, HSE06 edges for the channel, and dielectric-dependent PBE0 edges for the vibrating glass. The channel is two mirrored halves, whose backs are capped with hydrogen and face each other across a gap.", "check_against_measurements": {"summary": "Barriers for holes were compared with 18 photoemission values from three groups, mostly of simple oxides on GaN. A change of insulator within one group's values was 0.63 eV off, against 1.03 eV for predicting no change, but among the metal oxides alone it was hardly better than predicting no change. Barriers for electrons failed the same check (1.6 eV off, no better than no change), and oxynitrides, the interface's own dipole and the other properties are unchecked.", "properties": {"barrier for holes": {"bar": "missed, with an error in a change of 0.63 eV, where 0.5 was allowed and predicting no change gives 1.03", "least_change_taken_as_resolved": "0.65 eV"}}, "failed": {"barrier for electrons": "an error in a change of 1.63 eV, against a bar of 0.50 and 1.60 for predicting no change"}}, "known_limit": "Against 12 measured cases on GaN and SiC, ten of this method's conduction edges were within about 0.8 eV, as often high as low. MgO's was about 3 eV too low, and that of an oxide of Al and Ti 1.5 eV too high. So a change in the barrier for electrons between insulators was no better than predicting none. Where our DFT code holds a lanthanide's 4f shell in the core, it uses pslibrary's PAW files with an added f projector. That projector was set by agreement with VASP, so a repeat in VASP isn't wholly independent.", "caveats": ["The learned potential treated Sm as Y. DFT has Sm with its 4f shell in the core, so the edges leave out any 4f levels.", "By our own rule, a cell is partly crystallised if its cations' strongest Bragg peak is over half a perfect crystal's. Glassy ones have 0.15 to 0.4 of it, and some lie between.", "The hybrid's gaps of these glasses can miss those of real films by about 2 eV either way. Silica's is 9.9 eV against a measured 8.9 (Afanas'ev and Stesmans, 2000), and MgO's barriers on GaN are 2.3 eV for holes and 0.1 for electrons, against a measured 1.2 and 2.8 (Supardan and colleagues, 2019)."], "against_photoemission": "This very pair wasn't compared. In the check's Al₂O₃ on GaN, the insulator's conduction edge over the channel's valence edge is 0.13 eV above the median of 3 series of measurements (whose values span 0.8 eV), and the barrier for holes is within 0.1 eV of the median of 2 series of measurements (whose values span 0.8 eV). This design may miss by another amount.", "quench_ps": 13.8, "partly_crystallised": false, "strongest_bragg_peak_of_the_cations": 0.215, "barriers_ev": {"electrons": 2.038, "holes": 1.391}, "r2scan_gap_at_one_k_point_ev": 2.105, "largest_force_left_ev_angstrom": 0.11, "structure_from_learned_potential": {"lattice_angstrom": [[9.567, 5.524, 0.0], [-9.567, 5.524, 0.0], [0.0, 0.0, 46.551]], "sites_fractional": [["Ga", 0.0042, 0.4998, 0.6005], ["Ga", 0.1691, 0.8333, 0.6009], ["Ga", 0.0049, 0.0025, 0.6034], ["Ga", 0.1661, 0.3285, 0.6008], ["Ga", 0.3305, 0.6645, 0.6015], ["Ga", 0.3452, 0.1709, 0.6047], ["Ga", 0.5119, 0.5092, 0.6012], ["Ga", 0.6717, 0.83, 0.604], ["Ga", 0.5075, 0.9982, 0.6038], ["Ga", 0.6715, 0.3388, 0.6058], ["Ga", 0.8389, 0.6688, 0.6007], ["Ga", 0.8352, 0.1654, 0.6023], ["N", 0.1675, 0.6676, 0.5869], ["N", 0.3409, 0.0013, 0.59], ["N", 0.175, 0.1647, 0.5894], ["N", 0.3361, 0.4977, 0.5892], ["N", 0.5037, 0.83, 0.5898], ["N", 0.5076, 0.3385, 0.5899], ["N", 0.6756, 0.6725, 0.5873], ["N", 0.836, 0.9988, 0.5891], ["N", 0.6697, 0.1711, 0.5907], ["N", 0.8346, 0.4982, 0.5887], ["N", 0.0047, 0.838, 0.5886], ["N", 0.0004, 0.3308, 0.5882], ["Ga", 0.1668, 0.6669, 0.5459], ["Ga", 0.3348, 0.0006, 0.5475], ["Ga", 0.168, 0.1656, 0.5472], ["Ga", 0.3337, 0.4997, 0.5469], ["Ga", 0.5009, 0.8331, 0.5474], ["Ga", 0.5012, 0.3337, 0.5475], ["Ga", 0.6678, 0.6681, 0.5461], ["Ga", 0.8335, 0.9992, 0.5472], ["Ga", 0.667, 0.1679, 0.5477], ["Ga", 0.8325, 0.4989, 0.5469], ["Ga", 0.0006, 0.8344, 0.5467], ["Ga", 0.9997, 0.3327, 0.5464], ["N", 0.0, 0.5, 0.5332], ["N", 0.1667, 0.8333, 0.5332], ["N", 0.0, 0.0, 0.5332], ["N", 0.1667, 0.3333, 0.5332], ["N", 0.3333, 0.6667, 0.5332], ["N", 0.3333, 0.1667, 0.5332], ["N", 0.5, 0.5, 0.5332], ["N", 0.6667, 0.8333, 0.5332], ["N", 0.5, 0.0, 0.5332], ["N", 0.6667, 0.3333, 0.5332], ["N", 0.8333, 0.6667, 0.5332], ["N", 0.8333, 0.1667, 0.5332], ["Ga", 0.0, 0.5, 0.4911], ["Ga", 0.1667, 0.8333, 0.4911], ["Ga", 0.0, 0.0, 0.4911], ["Ga", 0.1667, 0.3333, 0.4911], ["Ga", 0.3333, 0.6667, 0.4911], ["Ga", 0.3333, 0.1667, 0.4911], ["Ga", 0.5, 0.5, 0.4911], ["Ga", 0.6667, 0.8333, 0.4911], ["Ga", 0.5, 0.0, 0.4911], ["Ga", 0.6667, 0.3333, 0.4911], ["Ga", 0.8333, 0.6667, 0.4911], ["Ga", 0.8333, 0.1667, 0.4911], ["N", 0.1667, 0.6667, 0.4774], ["N", 0.3333, 1.0, 0.4774], ["N", 0.1667, 0.1667, 0.4774], ["N", 0.3333, 0.5, 0.4774], ["N", 0.5, 0.8333, 0.4774], ["N", 0.5, 0.3333, 0.4774], ["N", 0.6667, 0.6667, 0.4774], ["N", 0.8333, 1.0, 0.4774], ["N", 0.6667, 0.1667, 0.4774], ["N", 0.8333, 0.5, 0.4774], ["N", 0.0, 0.8333, 0.4774], ["N", 1.0, 0.3333, 0.4774], ["Ga", 0.1667, 0.6667, 0.4354], ["Ga", 0.3333, 1.0, 0.4354], ["Ga", 0.1667, 0.1667, 0.4354], ["Ga", 0.3333, 0.5, 0.4354], ["Ga", 0.5, 0.8333, 0.4354], ["Ga", 0.5, 0.3333, 0.4354], ["Ga", 0.6667, 0.6667, 0.4354], ["Ga", 0.8333, 1.0, 0.4354], ["Ga", 0.6667, 0.1667, 0.4354], ["Ga", 0.8333, 0.5, 0.4354], ["Ga", 0.0, 0.8333, 0.4354], ["Ga", 1.0, 0.3333, 0.4354], ["N", 0.0, 0.5, 0.4216], ["N", 0.1667, 0.8333, 0.4216], ["N", 0.0, 0.0, 0.4216], ["N", 0.1667, 0.3333, 0.4216], ["N", 0.3333, 0.6667, 0.4216], ["N", 0.3333, 0.1667, 0.4216], ["N", 0.5, 0.5, 0.4216], ["N", 0.6667, 0.8333, 0.4216], ["N", 0.5, 0.0, 0.4216], ["N", 0.6667, 0.3333, 0.4216], ["N", 0.8333, 0.6667, 0.4216], ["N", 0.8333, 0.1667, 0.4216], ["Ga", 0.0, 0.5, 0.3796], ["Ga", 0.1667, 0.8333, 0.3796], ["Ga", 0.0, 0.0, 0.3796], ["Ga", 0.1667, 0.3333, 0.3796], ["Ga", 0.3333, 0.6667, 0.3796], ["Ga", 0.3333, 0.1667, 0.3796], ["Ga", 0.5, 0.5, 0.3796], ["Ga", 0.6667, 0.8333, 0.3796], ["Ga", 0.5, 0.0, 0.3796], ["Ga", 0.6667, 0.3333, 0.3796], ["Ga", 0.8333, 0.6667, 0.3796], ["Ga", 0.8333, 0.1667, 0.3796], ["N", 0.1667, 0.6667, 0.3658], ["N", 0.3333, 1.0, 0.3658], ["N", 0.1667, 0.1667, 0.3658], ["N", 0.3333, 0.5, 0.3658], ["N", 0.5, 0.8333, 0.3658], ["N", 0.5, 0.3333, 0.3658], ["N", 0.6667, 0.6667, 0.3658], ["N", 0.8333, 1.0, 0.3658], ["N", 0.6667, 0.1667, 0.3658], ["N", 0.8333, 0.5, 0.3658], ["N", 0.0, 0.8333, 0.3658], ["N", 1.0, 0.3333, 0.3658], ["H", 0.3333, 1.0, 0.3439], ["H", 0.1667, 0.1667, 0.3439], ["H", 0.3333, 0.5, 0.3439], ["H", 0.5, 0.8333, 0.3439], ["H", 0.6667, 0.6667, 0.3439], ["H", 0.6667, 0.1667, 0.3439], ["H", 0.8333, 0.5, 0.3439], ["H", 0.0, 0.8333, 0.3439], ["H", 1.0, 0.3333, 0.3439], ["Ga", 0.0016, 0.5024, 0.9993], ["Ga", 0.1669, 0.8377, 0.9999], ["Ga", 0.0075, 0.01, 0.9993], ["Ga", 0.1801, 0.3397, 0.0021], ["Ga", 0.3346, 0.667, 0.0013], ["Ga", 0.3375, 0.1666, 0.9998], ["Ga", 0.503, 0.4997, 0.9987], ["Ga", 0.6697, 0.8329, 0.9994], ["Ga", 0.5055, 0.0001, 0.9998], ["Ga", 0.67, 0.3336, 0.0005], ["Ga", 0.838, 0.6775, 0.0007], ["Ga", 0.8431, 0.1725, 0.998], ["N", 0.1667, 0.6691, 0.0133], ["N", 0.3382, 1.0, 0.0132], ["N", 0.1737, 0.1692, 0.015], ["N", 0.3419, 0.5068, 0.0149], ["N", 0.505, 0.8344, 0.0137], ["N", 0.5035, 0.3325, 0.0141], ["N", 0.6676, 0.6682, 0.0136], ["N", 0.8351, 0.0019, 0.0121], ["N", 0.6738, 0.1672, 0.0131], ["N", 0.8363, 0.5062, 0.0129], ["N", 0.0034, 0.8418, 0.0141], ["N", 0.0077, 0.3387, 0.0134], ["Ga", 0.1663, 0.6668, 0.0555], ["Ga", 0.3341, 0.0003, 0.0554], ["Ga", 0.1677, 0.1664, 0.0562], ["Ga", 0.335, 0.5009, 0.0562], ["Ga", 0.5011, 0.8336, 0.0557], ["Ga", 0.5001, 0.3331, 0.0556], ["Ga", 0.6661, 0.6665, 0.0555], ["Ga", 0.8336, 0.0004, 0.055], ["Ga", 0.6679, 0.1665, 0.0553], ["Ga", 0.8338, 0.5009, 0.0554], ["Ga", 0.0006, 0.8348, 0.0558], ["Ga", 0.0008, 0.334, 0.0554], ["N", 0.0, 0.5, 0.0695], ["N", 0.1667, 0.8333, 0.0695], ["N", 0.0, 0.0, 0.0695], ["N", 0.1667, 0.3333, 0.0695], ["N", 0.3333, 0.6667, 0.0695], ["N", 0.3333, 0.1667, 0.0695], ["N", 0.5, 0.5, 0.0695], ["N", 0.6667, 0.8333, 0.0695], ["N", 0.5, 0.0, 0.0695], ["N", 0.6667, 0.3333, 0.0695], ["N", 0.8333, 0.6667, 0.0695], ["N", 0.8333, 0.1667, 0.0695], ["Ga", 0.0, 0.5, 0.1116], ["Ga", 0.1667, 0.8333, 0.1116], ["Ga", 0.0, 0.0, 0.1116], ["Ga", 0.1667, 0.3333, 0.1116], ["Ga", 0.3333, 0.6667, 0.1116], ["Ga", 0.3333, 0.1667, 0.1116], ["Ga", 0.5, 0.5, 0.1116], ["Ga", 0.6667, 0.8333, 0.1116], ["Ga", 0.5, 0.0, 0.1116], ["Ga", 0.6667, 0.3333, 0.1116], ["Ga", 0.8333, 0.6667, 0.1116], ["Ga", 0.8333, 0.1667, 0.1116], ["N", 0.1667, 0.6667, 0.1253], ["N", 0.3333, 1.0, 0.1253], ["N", 0.1667, 0.1667, 0.1253], ["N", 0.3333, 0.5, 0.1253], ["N", 0.5, 0.8333, 0.1253], ["N", 0.5, 0.3333, 0.1253], ["N", 0.6667, 0.6667, 0.1253], ["N", 0.8333, 1.0, 0.1253], ["N", 0.6667, 0.1667, 0.1253], ["N", 0.8333, 0.5, 0.1253], ["N", 0.0, 0.8333, 0.1253], ["N", 1.0, 0.3333, 0.1253], ["Ga", 0.1667, 0.6667, 0.1674], ["Ga", 0.3333, 1.0, 0.1674], ["Ga", 0.1667, 0.1667, 0.1674], ["Ga", 0.3333, 0.5, 0.1674], ["Ga", 0.5, 0.8333, 0.1674], ["Ga", 0.5, 0.3333, 0.1674], ["Ga", 0.6667, 0.6667, 0.1674], ["Ga", 0.8333, 1.0, 0.1674], ["Ga", 0.6667, 0.1667, 0.1674], ["Ga", 0.8333, 0.5, 0.1674], ["Ga", 0.0, 0.8333, 0.1674], ["Ga", 1.0, 0.3333, 0.1674], ["N", 0.0, 0.5, 0.1811], ["N", 0.1667, 0.8333, 0.1811], ["N", 0.0, 0.0, 0.1811], ["N", 0.1667, 0.3333, 0.1811], ["N", 0.3333, 0.6667, 0.1811], ["N", 0.3333, 0.1667, 0.1811], ["N", 0.5, 0.5, 0.1811], ["N", 0.6667, 0.8333, 0.1811], ["N", 0.5, 0.0, 0.1811], ["N", 0.6667, 0.3333, 0.1811], ["N", 0.8333, 0.6667, 0.1811], ["N", 0.8333, 0.1667, 0.1811], ["Ga", 0.0, 0.5, 0.2232], ["Ga", 0.1667, 0.8333, 0.2232], ["Ga", 0.0, 0.0, 0.2232], ["Ga", 0.1667, 0.3333, 0.2232], ["Ga", 0.3333, 0.6667, 0.2232], ["Ga", 0.3333, 0.1667, 0.2232], ["Ga", 0.5, 0.5, 0.2232], ["Ga", 0.6667, 0.8333, 0.2232], ["Ga", 0.5, 0.0, 0.2232], ["Ga", 0.6667, 0.3333, 0.2232], ["Ga", 0.8333, 0.6667, 0.2232], ["Ga", 0.8333, 0.1667, 0.2232], ["N", 0.1667, 0.6667, 0.2369], ["N", 0.3333, 1.0, 0.2369], ["N", 0.1667, 0.1667, 0.2369], ["N", 0.3333, 0.5, 0.2369], ["N", 0.5, 0.8333, 0.2369], ["N", 0.5, 0.3333, 0.2369], ["N", 0.6667, 0.6667, 0.2369], ["N", 0.8333, 1.0, 0.2369], ["N", 0.6667, 0.1667, 0.2369], ["N", 0.8333, 0.5, 0.2369], ["N", 0.0, 0.8333, 0.2369], ["N", 1.0, 0.3333, 0.2369], ["H", 0.3333, 1.0, 0.2588], ["H", 0.1667, 0.1667, 0.2588], ["H", 0.3333, 0.5, 0.2588], ["H", 0.5, 0.8333, 0.2588], ["H", 0.6667, 0.6667, 0.2588], ["H", 0.6667, 0.1667, 0.2588], ["H", 0.8333, 0.5, 0.2588], ["H", 0.0, 0.8333, 0.2588], ["H", 1.0, 0.3333, 0.2588], ["Al", 0.0121, 0.7899, 0.8334], ["O", 0.8441, 0.6651, 0.64], ["O", 0.8969, 0.2044, 0.959], ["O", 0.6492, 0.8149, 0.956], ["Al", 0.9571, 0.6155, 0.7739], ["Al", 0.362, 0.3231, 0.9438], ["Al", 0.9397, 0.4886, 0.8822], ["O", 0.1686, 0.9296, 0.6979], ["O", 0.4198, 0.5282, 0.895], ["Al", 0.145, 0.1862, 0.7498], ["O", 0.4777, 0.4048, 0.6861], ["O", 0.6452, 0.0237, 0.8077], ["O", 0.7673, 0.6872, 0.6924], ["O", 0.4943, 0.1551, 0.6948], ["O", 0.5613, 0.4224, 0.8594], ["Sm", 0.6742, 0.035, 0.8562], ["O", 0.9726, 0.18, 0.6937], ["Al", 0.1629, 0.5161, 0.7585], ["Al", 0.8286, 0.0669, 0.7236], ["Al", 0.421, 0.9331, 0.8919], ["O", 0.0054, 0.6309, 0.9057], ["O", 0.0678, 0.5075, 0.7269], ["O", 0.3064, 0.2274, 0.7351], ["O", 0.9194, 0.693, 0.7431], ["O", 0.6389, 0.8173, 0.8737], ["O", 0.8212, 0.3662, 0.9093], ["O", 0.2026, 0.2155, 0.9173], ["O", 0.0279, 0.0529, 0.9606], ["O", 0.5817, 0.727, 0.7917], ["Al", 0.822, 0.8646, 0.8769], ["O", 0.8883, 0.8951, 0.9128], ["O", 0.3657, 0.8854, 0.7418], ["O", 0.685, 0.8347, 0.6453], ["O", 0.6198, 0.5695, 0.7478], ["Sm", 0.1981, 0.383, 0.8808], ["O", 0.2869, 0.7614, 0.6864], ["O", 0.9982, 0.6406, 0.6814], ["O", 0.8849, 0.4357, 0.7776], ["O", 0.0941, 0.9812, 0.8223], ["O", 0.6912, 0.322, 0.9613], ["Al", 0.1942, 0.3273, 0.8067], ["O", 0.147, 0.7537, 0.8361], ["O", 0.6141, 0.2073, 0.765], ["O", 0.5872, 0.0784, 0.8963], ["O", 0.6929, 0.9367, 0.7492], ["Al", 0.6864, 0.9153, 0.787], ["O", 0.9308, 0.7122, 0.7997], ["O", 0.8645, 0.5043, 0.8499], ["O", 0.0592, 0.3434, 0.9192], ["O", 0.6911, 0.2582, 0.8285], ["Al", 0.6952, 0.4201, 0.8378], ["O", 0.2199, 0.3388, 0.9638], ["O", 0.3545, 0.6161, 0.7521], ["O", 0.3589, 0.761, 0.802], ["Al", 0.7604, 0.769, 0.9359], ["O", 0.2776, 0.6283, 0.6392], ["O", 0.3232, 0.6311, 0.8577], ["O", 0.3409, 0.6883, 0.9619], ["O", 0.6907, 0.3738, 0.6482], ["O", 0.5039, 0.4741, 0.9606], ["Al", 0.8609, 0.5278, 0.6566], ["O", 0.6896, 0.9793, 0.6956], ["Sm", 0.4159, 0.1122, 0.7387], ["Sm", 0.3957, 0.4505, 0.7249], ["O", 0.2158, 0.4202, 0.698], ["Sm", 0.1787, 0.7031, 0.9344], ["Al", 0.3875, 0.6254, 0.7908], ["Al", 0.6824, 0.9889, 0.6584], ["O", 0.835, 0.7056, 0.9611], ["Al", 0.9986, 0.1649, 0.6573], ["O", 0.3955, 0.1782, 0.6431], ["O", 0.4271, 0.7891, 0.9106], ["O", 0.1638, 0.8207, 0.6408], ["Al", 0.2913, 0.8467, 0.7781], ["Sm", 0.7871, 0.5177, 0.9364], ["O", 0.1883, 0.9503, 0.7688], ["Al", 0.5949, 0.5741, 0.7847], ["Sm", 0.1384, 0.7372, 0.7204], ["O", 0.497, 0.3334, 0.9164], ["O", 0.7464, 0.425, 0.7221], ["O", 0.6944, 0.6228, 0.9107], ["Sm", 0.952, 0.3872, 0.8212], ["O", 0.1388, 0.3411, 0.7488], ["O", 0.4998, 0.6561, 0.6916], ["O", 0.3898, 0.009, 0.796], ["Al", 0.6344, 0.6737, 0.6677], ["Al", 0.2611, 0.0746, 0.8016], ["O", 0.534, 0.9877, 0.6433], ["O", 0.1828, 0.1804, 0.7867], ["Al", 0.4967, 0.8228, 0.9472], ["Al", 0.5695, 0.1399, 0.8012], ["Al", 0.7549, 0.5853, 0.724], ["O", 0.4367, 0.9067, 0.8558], ["O", 0.9979, 0.5111, 0.6398], ["Al", 0.1547, 0.6641, 0.6579], ["O", 0.879, 0.031, 0.8592], ["Al", 0.3039, 0.7579, 0.8382], ["Al", 0.0458, 0.3417, 0.7154], ["O", 0.6385, 0.4852, 0.8092], ["O", 0.0068, 0.0153, 0.644], ["Sm", 0.9674, 0.8894, 0.7703], ["O", 0.2797, 0.3406, 0.8402], ["O", 0.9897, 0.5054, 0.9584], ["O", 0.8342, 0.1339, 0.6421], ["O", 0.0346, 0.4213, 0.8645], ["Al", 0.777, 0.3259, 0.7476], ["O", 0.8506, 0.948, 0.7994], ["O", 0.5361, 0.5559, 0.6393], ["O", 0.8923, 0.7862, 0.8569], ["Al", 0.0713, 0.2204, 0.9436], ["Al", 0.4482, 0.3798, 0.8271], ["Sm", 0.1282, 0.986, 0.929], ["O", 0.978, 0.0473, 0.7394], ["Al", 0.9692, 0.0493, 0.8267], ["Al", 0.4634, 0.6958, 0.8821], ["O", 0.4088, 0.4698, 0.7951], ["Al", 0.524, 0.2922, 0.67], ["O", 0.8613, 0.2386, 0.7331], ["O", 0.3454, 0.1623, 0.9594], ["Sm", 0.5307, 0.1655, 0.9334], ["Sm", 0.9843, 0.839, 0.6714], ["Sm", 0.5001, 0.8108, 0.7208], ["O", 0.5157, 0.983, 0.9596], ["Sm", 0.3293, 0.4808, 0.6604], ["Al", 0.5476, 0.479, 0.8946], ["O", 0.1392, 0.6758, 0.7687], ["O", 0.1443, 0.8388, 0.9607], ["O", 0.182, 0.4814, 0.7967], ["O", 0.2912, 0.9413, 0.9105], ["O", 0.1422, 0.3044, 0.6401], ["O", 0.0155, 0.2266, 0.819], ["Al", 0.9215, 0.3462, 0.9372], ["O", 0.4216, 0.2212, 0.8139], ["Sm", 0.3483, 0.9776, 0.6685]]}, "structure_after_r2scan": {"lattice_angstrom": [[9.567, 5.524, 0.0], [-9.567, 5.524, 0.0], [0.0, 0.0, 46.551]], "sites_fractional": [["Ga", 0.9999, 0.4981, 0.6005], ["Ga", 0.1628, 0.8302, 0.6008], ["Ga", 0.0006, 0.0021, 0.6031], ["Ga", 0.1596, 0.3258, 0.6001], ["Ga", 0.3261, 0.6639, 0.6016], ["Ga", 0.3413, 0.1715, 0.6039], ["Ga", 0.5082, 0.5075, 0.6012], ["Ga", 0.6683, 0.8286, 0.6036], ["Ga", 0.504, 0.9964, 0.6027], ["Ga", 0.6669, 0.3374, 0.6055], ["Ga", 0.8346, 0.6676, 0.6007], ["Ga", 0.8302, 0.1641, 0.6017], ["N", 0.1631, 0.6658, 0.5867], ["N", 0.3362, 0.9994, 0.5902], ["N", 0.171, 0.1635, 0.5889], ["N", 0.3315, 0.4962, 0.5894], ["N", 0.5002, 0.8278, 0.5893], ["N", 0.5048, 0.3379, 0.5893], ["N", 0.6716, 0.671, 0.5872], ["N", 0.832, 0.9978, 0.5887], ["N", 0.6655, 0.1702, 0.5902], ["N", 0.8309, 0.4973, 0.5886], ["N", 0.0001, 0.8371, 0.5884], ["N", 0.9951, 0.3297, 0.5877], ["Ga", 0.1663, 0.6667, 0.5459], ["Ga", 0.3341, 0.0003, 0.5476], ["Ga", 0.1675, 0.1654, 0.547], ["Ga", 0.3333, 0.4997, 0.5471], ["Ga", 0.5005, 0.8325, 0.5472], ["Ga", 0.5012, 0.3339, 0.5473], ["Ga", 0.6675, 0.668, 0.5461], ["Ga", 0.833, 0.9991, 0.5471], ["Ga", 0.6666, 0.1681, 0.5475], ["Ga", 0.8321, 0.4989, 0.5469], ["Ga", 0.9999, 0.8343, 0.5467], ["Ga", 0.9989, 0.3328, 0.5462], ["N", 0.0, 0.5, 0.5332], ["N", 0.1667, 0.8333, 0.5332], ["N", 0.0, 0.0, 0.5332], ["N", 0.1667, 0.3333, 0.5332], ["N", 0.3333, 0.6667, 0.5332], ["N", 0.3333, 0.1667, 0.5332], ["N", 0.5, 0.5, 0.5332], ["N", 0.6667, 0.8333, 0.5332], ["N", 0.5, 0.0, 0.5332], ["N", 0.6667, 0.3333, 0.5332], ["N", 0.8333, 0.6667, 0.5332], ["N", 0.8333, 0.1667, 0.5332], ["Ga", 0.0, 0.5, 0.4911], ["Ga", 0.1667, 0.8333, 0.4911], ["Ga", 0.0, 0.0, 0.4911], ["Ga", 0.1667, 0.3333, 0.4911], ["Ga", 0.3333, 0.6667, 0.4911], ["Ga", 0.3333, 0.1667, 0.4911], ["Ga", 0.5, 0.5, 0.4911], ["Ga", 0.6667, 0.8333, 0.4911], ["Ga", 0.5, 0.0, 0.4911], ["Ga", 0.6667, 0.3333, 0.4911], ["Ga", 0.8333, 0.6667, 0.4911], ["Ga", 0.8333, 0.1667, 0.4911], ["N", 0.1667, 0.6667, 0.4774], ["N", 0.3333, 1.0, 0.4774], ["N", 0.1667, 0.1667, 0.4774], ["N", 0.3333, 0.5, 0.4774], ["N", 0.5, 0.8333, 0.4774], ["N", 0.5, 0.3333, 0.4774], ["N", 0.6667, 0.6667, 0.4774], ["N", 0.8333, 1.0, 0.4774], ["N", 0.6667, 0.1667, 0.4774], ["N", 0.8333, 0.5, 0.4774], ["N", 0.0, 0.8333, 0.4774], ["N", 1.0, 0.3333, 0.4774], ["Ga", 0.1667, 0.6667, 0.4354], ["Ga", 0.3333, 1.0, 0.4354], ["Ga", 0.1667, 0.1667, 0.4354], ["Ga", 0.3333, 0.5, 0.4354], ["Ga", 0.5, 0.8333, 0.4354], ["Ga", 0.5, 0.3333, 0.4354], ["Ga", 0.6667, 0.6667, 0.4354], ["Ga", 0.8333, 1.0, 0.4354], ["Ga", 0.6667, 0.1667, 0.4354], ["Ga", 0.8333, 0.5, 0.4354], ["Ga", 0.0, 0.8333, 0.4354], ["Ga", 1.0, 0.3333, 0.4354], ["N", 0.0, 0.5, 0.4216], ["N", 0.1667, 0.8333, 0.4216], ["N", 0.0, 0.0, 0.4216], ["N", 0.1667, 0.3333, 0.4216], ["N", 0.3333, 0.6667, 0.4216], ["N", 0.3333, 0.1667, 0.4216], ["N", 0.5, 0.5, 0.4216], ["N", 0.6667, 0.8333, 0.4216], ["N", 0.5, 0.0, 0.4216], ["N", 0.6667, 0.3333, 0.4216], ["N", 0.8333, 0.6667, 0.4216], ["N", 0.8333, 0.1667, 0.4216], ["Ga", 0.0, 0.5, 0.3796], ["Ga", 0.1667, 0.8333, 0.3796], ["Ga", 0.0, 0.0, 0.3796], ["Ga", 0.1667, 0.3333, 0.3796], ["Ga", 0.3333, 0.6667, 0.3796], ["Ga", 0.3333, 0.1667, 0.3796], ["Ga", 0.5, 0.5, 0.3796], ["Ga", 0.6667, 0.8333, 0.3796], ["Ga", 0.5, 0.0, 0.3796], ["Ga", 0.6667, 0.3333, 0.3796], ["Ga", 0.8333, 0.6667, 0.3796], ["Ga", 0.8333, 0.1667, 0.3796], ["N", 0.1667, 0.6667, 0.3658], ["N", 0.3333, 1.0, 0.3658], ["N", 0.1667, 0.1667, 0.3658], ["N", 0.3333, 0.5, 0.3658], ["N", 0.5, 0.8333, 0.3658], ["N", 0.5, 0.3333, 0.3658], ["N", 0.6667, 0.6667, 0.3658], ["N", 0.8333, 1.0, 0.3658], ["N", 0.6667, 0.1667, 0.3658], ["N", 0.8333, 0.5, 0.3658], ["N", 0.0, 0.8333, 0.3658], ["N", 1.0, 0.3333, 0.3658], ["H", 0.3333, 1.0, 0.3439], ["H", 0.1667, 0.1667, 0.3439], ["H", 0.3333, 0.5, 0.3439], ["H", 0.5, 0.8333, 0.3439], ["H", 0.6667, 0.6667, 0.3439], ["H", 0.6667, 0.1667, 0.3439], ["H", 0.8333, 0.5, 0.3439], ["H", 0.0, 0.8333, 0.3439], ["H", 1.0, 0.3333, 0.3439], ["Ga", 0.9963, 0.4997, 0.9999], ["Ga", 0.1631, 0.8349, 0.9999], ["Ga", 0.0033, 0.0083, 0.9999], ["Ga", 0.1757, 0.3378, 0.0024], ["Ga", 0.3297, 0.6641, 0.002], ["Ga", 0.3332, 0.1647, 0.9999], ["Ga", 0.4995, 0.4971, 0.9994], ["Ga", 0.664, 0.8307, 0.9999], ["Ga", 0.501, 0.9977, 0.0005], ["Ga", 0.666, 0.3302, 0.0016], ["Ga", 0.8345, 0.6781, 0.0007], ["Ga", 0.8378, 0.1688, 0.9992], ["N", 0.1623, 0.6666, 0.0137], ["N", 0.3341, 0.9982, 0.0134], ["N", 0.1704, 0.168, 0.0152], ["N", 0.3386, 0.5043, 0.0152], ["N", 0.5003, 0.832, 0.0142], ["N", 0.4999, 0.33, 0.0145], ["N", 0.6638, 0.6667, 0.0139], ["N", 0.8305, 0.9986, 0.0128], ["N", 0.6695, 0.1639, 0.0139], ["N", 0.8318, 0.5057, 0.0132], ["N", 0.0005, 0.8405, 0.0143], ["N", 0.0038, 0.3366, 0.0138], ["Ga", 0.1656, 0.6666, 0.0556], ["Ga", 0.3334, 0.0001, 0.0554], ["Ga", 0.1674, 0.1664, 0.0562], ["Ga", 0.3346, 0.5006, 0.0563], ["Ga", 0.5006, 0.8334, 0.0559], ["Ga", 0.4995, 0.3327, 0.0558], ["Ga", 0.6657, 0.6664, 0.0557], ["Ga", 0.8329, 0.9998, 0.0552], ["Ga", 0.6672, 0.1659, 0.0557], ["Ga", 0.8332, 0.5012, 0.0555], ["Ga", 0.0002, 0.8347, 0.0558], ["Ga", 0.0005, 0.3339, 0.0556], ["N", 0.0, 0.5, 0.0695], ["N", 0.1667, 0.8333, 0.0695], ["N", 0.0, 0.0, 0.0695], ["N", 0.1667, 0.3333, 0.0695], ["N", 0.3333, 0.6667, 0.0695], ["N", 0.3333, 0.1667, 0.0695], ["N", 0.5, 0.5, 0.0695], ["N", 0.6667, 0.8333, 0.0695], ["N", 0.5, 0.0, 0.0695], ["N", 0.6667, 0.3333, 0.0695], ["N", 0.8333, 0.6667, 0.0695], ["N", 0.8333, 0.1667, 0.0695], ["Ga", 0.0, 0.5, 0.1116], ["Ga", 0.1667, 0.8333, 0.1116], ["Ga", 0.0, 0.0, 0.1116], ["Ga", 0.1667, 0.3333, 0.1116], ["Ga", 0.3333, 0.6667, 0.1116], ["Ga", 0.3333, 0.1667, 0.1116], ["Ga", 0.5, 0.5, 0.1116], ["Ga", 0.6667, 0.8333, 0.1116], ["Ga", 0.5, 0.0, 0.1116], ["Ga", 0.6667, 0.3333, 0.1116], ["Ga", 0.8333, 0.6667, 0.1116], ["Ga", 0.8333, 0.1667, 0.1116], ["N", 0.1667, 0.6667, 0.1253], ["N", 0.3333, 1.0, 0.1253], ["N", 0.1667, 0.1667, 0.1253], ["N", 0.3333, 0.5, 0.1253], ["N", 0.5, 0.8333, 0.1253], ["N", 0.5, 0.3333, 0.1253], ["N", 0.6667, 0.6667, 0.1253], ["N", 0.8333, 1.0, 0.1253], ["N", 0.6667, 0.1667, 0.1253], ["N", 0.8333, 0.5, 0.1253], ["N", 0.0, 0.8333, 0.1253], ["N", 1.0, 0.3333, 0.1253], ["Ga", 0.1667, 0.6667, 0.1674], ["Ga", 0.3333, 1.0, 0.1674], ["Ga", 0.1667, 0.1667, 0.1674], ["Ga", 0.3333, 0.5, 0.1674], ["Ga", 0.5, 0.8333, 0.1674], ["Ga", 0.5, 0.3333, 0.1674], ["Ga", 0.6667, 0.6667, 0.1674], ["Ga", 0.8333, 1.0, 0.1674], ["Ga", 0.6667, 0.1667, 0.1674], ["Ga", 0.8333, 0.5, 0.1674], ["Ga", 0.0, 0.8333, 0.1674], ["Ga", 1.0, 0.3333, 0.1674], ["N", 0.0, 0.5, 0.1811], ["N", 0.1667, 0.8333, 0.1811], ["N", 0.0, 0.0, 0.1811], ["N", 0.1667, 0.3333, 0.1811], ["N", 0.3333, 0.6667, 0.1811], ["N", 0.3333, 0.1667, 0.1811], ["N", 0.5, 0.5, 0.1811], ["N", 0.6667, 0.8333, 0.1811], ["N", 0.5, 0.0, 0.1811], ["N", 0.6667, 0.3333, 0.1811], ["N", 0.8333, 0.6667, 0.1811], ["N", 0.8333, 0.1667, 0.1811], ["Ga", 0.0, 0.5, 0.2232], ["Ga", 0.1667, 0.8333, 0.2232], ["Ga", 0.0, 0.0, 0.2232], ["Ga", 0.1667, 0.3333, 0.2232], ["Ga", 0.3333, 0.6667, 0.2232], ["Ga", 0.3333, 0.1667, 0.2232], ["Ga", 0.5, 0.5, 0.2232], ["Ga", 0.6667, 0.8333, 0.2232], ["Ga", 0.5, 0.0, 0.2232], ["Ga", 0.6667, 0.3333, 0.2232], ["Ga", 0.8333, 0.6667, 0.2232], ["Ga", 0.8333, 0.1667, 0.2232], ["N", 0.1667, 0.6667, 0.2369], ["N", 0.3333, 1.0, 0.2369], ["N", 0.1667, 0.1667, 0.2369], ["N", 0.3333, 0.5, 0.2369], ["N", 0.5, 0.8333, 0.2369], ["N", 0.5, 0.3333, 0.2369], ["N", 0.6667, 0.6667, 0.2369], ["N", 0.8333, 1.0, 0.2369], ["N", 0.6667, 0.1667, 0.2369], ["N", 0.8333, 0.5, 0.2369], ["N", 0.0, 0.8333, 0.2369], ["N", 1.0, 0.3333, 0.2369], ["H", 0.3333, 1.0, 0.2588], ["H", 0.1667, 0.1667, 0.2588], ["H", 0.3333, 0.5, 0.2588], ["H", 0.5, 0.8333, 0.2588], ["H", 0.6667, 0.6667, 0.2588], ["H", 0.6667, 0.1667, 0.2588], ["H", 0.8333, 0.5, 0.2588], ["H", 0.0, 0.8333, 0.2588], ["H", 1.0, 0.3333, 0.2588], ["Al", 0.9815, 0.7714, 0.8338], ["O", 0.8351, 0.6623, 0.6398], ["O", 0.8852, 0.1972, 0.9605], ["O", 0.6345, 0.8106, 0.9574], ["Al", 0.9268, 0.6016, 0.7737], ["Al", 0.3517, 0.3202, 0.9441], ["Al", 0.9058, 0.47, 0.8838], ["O", 0.1664, 0.937, 0.699], ["O", 0.3955, 0.5184, 0.8963], ["Al", 0.1118, 0.1744, 0.7488], ["O", 0.4628, 0.3973, 0.687], ["O", 0.609, 0.0139, 0.8057], ["O", 0.7497, 0.68, 0.6925], ["O", 0.487, 0.1535, 0.6934], ["O", 0.5245, 0.4086, 0.8586], ["Sm", 0.6526, 0.0242, 0.8543], ["O", 0.9541, 0.177, 0.6928], ["Al", 0.1311, 0.5028, 0.7592], ["Al", 0.8054, 0.06, 0.7228], ["Al", 0.401, 0.9203, 0.8918], ["O", 0.9693, 0.6137, 0.9069], ["O", 0.0393, 0.4972, 0.7274], ["O", 0.2713, 0.2163, 0.7343], ["O", 0.8947, 0.6808, 0.7428], ["O", 0.6118, 0.7993, 0.8725], ["O", 0.7932, 0.3455, 0.9111], ["O", 0.1874, 0.2107, 0.9178], ["O", 0.0185, 0.0522, 0.9616], ["O", 0.554, 0.7201, 0.7911], ["Al", 0.7934, 0.8471, 0.8774], ["O", 0.8637, 0.8905, 0.9129], ["O", 0.344, 0.8739, 0.7451], ["O", 0.6785, 0.8312, 0.6449], ["O", 0.6055, 0.5725, 0.7482], ["Sm", 0.1714, 0.3663, 0.8803], ["O", 0.2743, 0.7566, 0.6867], ["O", 0.9852, 0.6356, 0.6812], ["O", 0.8513, 0.4221, 0.7764], ["O", 0.064, 0.9647, 0.8224], ["O", 0.6857, 0.3115, 0.9628], ["Al", 0.1556, 0.306, 0.8061], ["O", 0.1103, 0.727, 0.8374], ["O", 0.58, 0.1925, 0.7647], ["O", 0.5665, 0.0652, 0.8947], ["O", 0.6754, 0.9326, 0.749], ["Al", 0.6574, 0.9089, 0.7865], ["O", 0.8988, 0.6938, 0.8003], ["O", 0.8258, 0.486, 0.8525], ["O", 0.0411, 0.3409, 0.9209], ["O", 0.654, 0.246, 0.8282], ["Al", 0.6615, 0.4073, 0.8383], ["O", 0.2122, 0.338, 0.964], ["O", 0.3216, 0.6053, 0.7524], ["O", 0.3269, 0.7402, 0.8037], ["Al", 0.7412, 0.7657, 0.9363], ["O", 0.2707, 0.6321, 0.6391], ["O", 0.2896, 0.6129, 0.86], ["O", 0.33, 0.6806, 0.9629], ["O", 0.6827, 0.372, 0.6479], ["O", 0.4998, 0.4685, 0.9613], ["Al", 0.8519, 0.5254, 0.656], ["O", 0.675, 0.9723, 0.6945], ["Sm", 0.3827, 0.0995, 0.7362], ["Sm", 0.373, 0.4439, 0.7265], ["O", 0.1928, 0.4184, 0.698], ["Sm", 0.161, 0.6867, 0.9334], ["Al", 0.3595, 0.6119, 0.7904], ["Al", 0.6725, 0.9837, 0.6575], ["O", 0.825, 0.7109, 0.9613], ["Al", 0.9839, 0.1625, 0.6568], ["O", 0.387, 0.1856, 0.6424], ["O", 0.4126, 0.7815, 0.9113], ["O", 0.1464, 0.8123, 0.6403], ["Al", 0.2641, 0.8319, 0.7805], ["Sm", 0.7602, 0.5103, 0.9372], ["O", 0.1627, 0.9374, 0.7686], ["Al", 0.5749, 0.5714, 0.785], ["Sm", 0.1217, 0.7329, 0.722], ["O", 0.4875, 0.3356, 0.9165], ["O", 0.7141, 0.4122, 0.7219], ["O", 0.6699, 0.6229, 0.9103], ["Sm", 0.9199, 0.3781, 0.8215], ["O", 0.1055, 0.3283, 0.7487], ["O", 0.4857, 0.6502, 0.6904], ["O", 0.3488, 0.9843, 0.8018], ["Al", 0.6224, 0.6703, 0.6673], ["Al", 0.2298, 0.0585, 0.8009], ["O", 0.5271, 0.9824, 0.6419], ["O", 0.1424, 0.1596, 0.7858], ["Al", 0.4819, 0.8163, 0.9478], ["Al", 0.5286, 0.129, 0.8013], ["Al", 0.7314, 0.5757, 0.7238], ["O", 0.4073, 0.8846, 0.8562], ["O", 0.989, 0.5065, 0.6398], ["Al", 0.1429, 0.6596, 0.6581], ["O", 0.8581, 0.016, 0.8607], ["Al", 0.2705, 0.7374, 0.8394], ["Al", 0.0201, 0.3358, 0.7148], ["O", 0.6115, 0.4773, 0.8095], ["O", 0.9979, 0.0166, 0.6433], ["Sm", 0.9355, 0.8783, 0.7705], ["O", 0.2521, 0.3225, 0.8375], ["O", 0.9752, 0.4972, 0.9598], ["O", 0.8213, 0.1303, 0.6414], ["O", 0.0017, 0.4065, 0.8658], ["Al", 0.743, 0.3107, 0.7471], ["O", 0.8166, 0.9372, 0.8012], ["O", 0.5322, 0.5498, 0.6392], ["O", 0.8658, 0.7696, 0.8579], ["Al", 0.0602, 0.219, 0.9443], ["Al", 0.4205, 0.3685, 0.8241], ["Sm", 0.1032, 0.9714, 0.9279], ["O", 0.9498, 0.0357, 0.7371], ["Al", 0.9411, 0.0338, 0.8278], ["Al", 0.438, 0.6837, 0.8825], ["O", 0.3869, 0.4617, 0.7928], ["Al", 0.5166, 0.2934, 0.6698], ["O", 0.8321, 0.2287, 0.732], ["O", 0.3366, 0.1612, 0.9598], ["Sm", 0.5224, 0.1601, 0.9326], ["Sm", 0.9701, 0.8413, 0.6729], ["Sm", 0.4784, 0.803, 0.7204], ["O", 0.5038, 0.9762, 0.9605], ["Sm", 0.3158, 0.4708, 0.6598], ["Al", 0.5261, 0.4752, 0.8937], ["O", 0.1091, 0.6607, 0.7709], ["O", 0.1335, 0.8296, 0.9611], ["O", 0.1523, 0.4635, 0.7967], ["O", 0.2714, 0.9268, 0.9101], ["O", 0.1227, 0.2988, 0.6387], ["O", 0.9827, 0.2102, 0.8205], ["Al", 0.8989, 0.3358, 0.9393], ["O", 0.3955, 0.2122, 0.809], ["Sm", 0.3397, 0.9754, 0.6662]]}, "definitions": "The barrier for holes is the channel's valence edge less the insulator's, and that for electrons is the insulator's conduction edge less the channel's. By our own rule, the glass's valence edge passes over one filled level for every 20 anions, which in oxides usually puts it 0.2 to 0.7 eV under the highest, and with nitrogen can put it further. Its conduction edge passes over up to as many empty levels that are spread over fewer than ten atoms.", "run_times": ["r²SCAN and HSE06 on the channel's crystal in our DFT code (4 atoms): 11 s on 16 vCPUs (Intel Xeon).", "melt, quench and vibrations of the glass with PET-MAD, 6 runs (115 atoms): 1,391 to 3,081 s each on 4 vCPUs (AMD EPYC, Intel Xeon).", "r²SCAN relaxation of the glass in our DFT code, 6 runs (115 atoms): 122 to 533 s each on 16 vCPUs (AMD EPYC, Intel Xeon).", "levels of the glass in our DFT code, once with HSE06 and twice with dielectric-dependent PBE0, 6 runs (115 atoms): 347 to 653 s each on 16 vCPUs (Intel Xeon).", "melt and quench of the insulator on the channel with PET-MAD, 10 runs (302 atoms): 640 to 1,738 s each on 16 vCPUs (AMD EPYC, Intel Xeon).", "r²SCAN relaxation of the stack in our DFT code, 10 runs (392 atoms): 414 to 1,351 s each on 16 vCPUs (Intel Xeon)."]}